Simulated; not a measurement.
{"series": "The ions of Ir(OH)ₙ, in the gas", "what_changes": "the number of OH ligands, n", "about": "These values are gathered from the members' own records, and the series may have further members that aren't given here. A pair of members is compared in the methods that have both. The methods disagree on it if two put it in opposite orders, each by more than any stated margin, and it's otherwise too close to tell if one is within that margin. Signs are counted likewise. A percentage is null where the mean size is within the margin. Agreement between methods doesn't show that they're right.", "quantities": [{"quantity": "the vertical ionisation energy, in eV", "methods_and_checks": ["Single points in PySCF, in a triple-zeta basis with diffuse functions (quadruple zeta for CCSD(T)), on ωB97X-D3(BJ) structures, with a shared spin–orbit shift and, unless the value is vertical, zero-point energy. A member may never have been made. The check that follows covers only the members that are marked as within it. On 24 measured vertical ionisation energies of transition metals' compounds (d⁰ and d¹⁰ halides and oxides, metallocenes and two carbonyls), ωB97M-V is off by a mean of 0.22 eV (2.3%), which passes the limit of 5% that was set beforehand, as do its trends."], "members": [{"member": "Ir(OH)", "note": "The lowest state of Ir(OH)⁺ at the neutral's structure differs from the neutral's by more than one electron's orbital, so a spectrum's first strong band may be another's.", "ωB97M-V": 8.76, "PBE0-D3(BJ)": 8.69, "r²SCAN-D4": 8.77, "B2GP-PLYP-D3(BJ)": 8.77, "CCSD(T)": 8.78}, {"member": "Ir(OH)2", "note": "In the reference determinant of B2GP-PLYP-D3(BJ), Ir(OH)2⁺ at the neutral's structure is a mixture of spins (⟨S²⟩ is 2.16, against 2.00 for a pure triplet), which makes B2GP-PLYP-D3(BJ) less sure. The quartet of Ir(OH)2 lies too close to its doublet to be sure of its spin. Its own record has more doubts.", "ωB97M-V": 9.07, "PBE0-D3(BJ)": 9.01, "r²SCAN-D4": 9.03, "B2GP-PLYP-D3(BJ)": 9.03, "CCSD(T)": 9.07}, {"member": "Ir(OH)3", "ωB97M-V": 8.92, "PBE0-D3(BJ)": 8.8, "r²SCAN-D4": 8.67, "B2GP-PLYP-D3(BJ)": 8.87, "CCSD(T)": 8.96}], "agreement": {"margin": 0.05, "all methods": {"on_each_member's_sign": {"agree": 3, "disagree": 0}, "on_each_pair's_order": {"agree": 2, "disagree": 1}}, "PBE0-D3(BJ) against ωB97M-V": {"on_each_member's_sign": {"agree": 3, "disagree": 0}, "on_each_pair's_order": {"agree": 3, "disagree": 0}, "mean_difference": -0.0833, "mean_absolute_difference_as_percent_of_the_mean_size": 0.9, "mean_absolute_difference_in_changes_between_members_as_percent_of_their_mean_size": 19.4}, "r²SCAN-D4 against ωB97M-V": {"on_each_member's_sign": {"agree": 3, "disagree": 0}, "on_each_pair's_order": {"agree": 2, "disagree": 1}, "mean_difference": -0.0933, "mean_absolute_difference_as_percent_of_the_mean_size": 1.1, "mean_absolute_difference_in_changes_between_members_as_percent_of_their_mean_size": 83.9}, "B2GP-PLYP-D3(BJ) against ωB97M-V": {"on_each_member's_sign": {"agree": 3, "disagree": 0}, "on_each_pair's_order": {"agree": 3, "disagree": 0}, "mean_difference": -0.0267, "mean_absolute_difference_as_percent_of_the_mean_size": 0.4, "mean_absolute_difference_in_changes_between_members_as_percent_of_their_mean_size": 19.4}, "CCSD(T) against ωB97M-V": {"on_each_member's_sign": {"agree": 3, "disagree": 0}, "on_each_pair's_order": {"agree": 3, "disagree": 0}, "mean_difference": 0.02, "mean_absolute_difference_as_percent_of_the_mean_size": 0.2, "mean_absolute_difference_in_changes_between_members_as_percent_of_their_mean_size": 12.9}}}, {"quantity": "the adiabatic ionisation energy, in eV", "methods_and_checks": ["Single points in PySCF, in a triple-zeta basis with diffuse functions (quadruple zeta for CCSD(T)), on ωB97X-D3(BJ) structures, with a shared spin–orbit shift and, unless the value is vertical, zero-point energy. A member may never have been made. Each ion has the lowest form that any start reached. Other isomers weren't searched for, and may lie lower. The check that follows covers only the members that are marked as within it. On 23 measured adiabatic ionisation energies of transition metals' compounds (small oxides, carbonyls, Cp compounds and three monofluorides), ωB97M-V is off by a mean of 0.22 eV (2.9%), which passes the limit of 5% that was set beforehand, as do its trends."], "members": [{"member": "Ir(OH)", "ωB97M-V": 8.7, "PBE0-D3(BJ)": 8.64, "r²SCAN-D4": 8.73, "B2GP-PLYP-D3(BJ)": 8.73, "CCSD(T)": 8.76}, {"member": "Ir(OH)2", "note": "The quartet of Ir(OH)2 lies too close to its doublet to be sure of its spin. In ωB97M-V, Ir(OH)2 is a mixture of spins (⟨S²⟩ is 0.94, against 0.75 for a pure doublet), and no energy is corrected for that.", "ωB97M-V": 8.63, "PBE0-D3(BJ)": 8.61, "r²SCAN-D4": 8.57, "B2GP-PLYP-D3(BJ)": 8.34, "CCSD(T)": 8.46}, {"member": "Ir(OH)3", "ωB97M-V": 8.71, "PBE0-D3(BJ)": 8.6, "r²SCAN-D4": 8.42, "B2GP-PLYP-D3(BJ)": 8.72, "CCSD(T)": 8.8}], "agreement": {"margin": 0.05, "all methods": {"on_each_member's_sign": {"agree": 3, "disagree": 0}, "on_each_pair's_order": {"agree": 0, "disagree": 1, "too_close_to_tell": 2}}, "PBE0-D3(BJ) against ωB97M-V": {"on_each_member's_sign": {"agree": 3, "disagree": 0}, "on_each_pair's_order": {"agree": 0, "disagree": 0, "too_close_to_tell": 3}, "mean_difference": -0.0633, "mean_absolute_difference_as_percent_of_the_mean_size": 0.7, "mean_absolute_difference_in_changes_between_members_as_percent_of_their_mean_size": 112.5}, "r²SCAN-D4 against ωB97M-V": {"on_each_member's_sign": {"agree": 3, "disagree": 0}, "on_each_pair's_order": {"agree": 1, "disagree": 1, "too_close_to_tell": 1}, "mean_difference": -0.107, "mean_absolute_difference_as_percent_of_the_mean_size": 1.5, "mean_absolute_difference_in_changes_between_members_as_percent_of_their_mean_size": 400.0}, "B2GP-PLYP-D3(BJ) against ωB97M-V": {"on_each_member's_sign": {"agree": 3, "disagree": 0}, "on_each_pair's_order": {"agree": 2, "disagree": 0, "too_close_to_tell": 1}, "mean_difference": -0.0833, "mean_absolute_difference_as_percent_of_the_mean_size": 1.3, "mean_absolute_difference_in_changes_between_members_as_percent_of_their_mean_size": 400.0}, "CCSD(T) against ωB97M-V": {"on_each_member's_sign": {"agree": 3, "disagree": 0}, "on_each_pair's_order": {"agree": 2, "disagree": 0, "too_close_to_tell": 1}, "mean_difference": -0.00667, "mean_absolute_difference_as_percent_of_the_mean_size": 1.2, "mean_absolute_difference_in_changes_between_members_as_percent_of_their_mean_size": 325.0}}}, {"quantity": "the adiabatic electron affinity, in eV", "methods_and_checks": ["Single points in PySCF, in a triple-zeta basis with diffuse functions (quadruple zeta for CCSD(T)), on ωB97X-D3(BJ) structures, with a shared spin–orbit shift and, unless the value is vertical, zero-point energy. A member may never have been made. Each ion has the lowest form that any start reached. Other isomers weren't searched for, and may lie lower. The check that follows covers only the members that are marked as within it. On 36 measured adiabatic electron affinities of transition metals' compounds (mostly oxides and carbonyls, with only two halides), ωB97M-V is off by a mean of 0.20 eV (9.8%), which passes the limit of 12% that was set beforehand, as do its trends."], "members": [{"member": "Ir(OH)", "note": "The doublet of Ir(OH)⁻ lies too close to its quartet to be sure of its spin.", "ωB97M-V": 1.16, "PBE0-D3(BJ)": 1.23, "r²SCAN-D4": 1.31, "B2GP-PLYP-D3(BJ)": 1.24, "CCSD(T)": 1.38}, {"member": "Ir(OH)2", "note": "The quartet of Ir(OH)2 lies too close to its doublet to be sure of its spin. In ωB97M-V, Ir(OH)2 is a mixture of spins (⟨S²⟩ is 0.94, against 0.75 for a pure doublet), and no energy is corrected for that.", "ωB97M-V": 1.88, "PBE0-D3(BJ)": 1.84, "r²SCAN-D4": 1.74, "B2GP-PLYP-D3(BJ)": 1.99, "CCSD(T)": 2.0}, {"member": "Ir(OH)3", "ωB97M-V": 1.43, "PBE0-D3(BJ)": 1.2, "r²SCAN-D4": 1.1, "B2GP-PLYP-D3(BJ)": 1.2, "CCSD(T)": 1.34}], "agreement": {"margin": 0.05, "all methods": {"on_each_member's_sign": {"agree": 3, "disagree": 0}, "on_each_pair's_order": {"agree": 2, "disagree": 1}}, "PBE0-D3(BJ) against ωB97M-V": {"on_each_member's_sign": {"agree": 3, "disagree": 0}, "on_each_pair's_order": {"agree": 2, "disagree": 0, "too_close_to_tell": 1}, "mean_difference": -0.0667, "mean_absolute_difference_as_percent_of_the_mean_size": 7.6, "mean_absolute_difference_in_changes_between_members_as_percent_of_their_mean_size": 41.7}, "r²SCAN-D4 against ωB97M-V": {"on_each_member's_sign": {"agree": 3, "disagree": 0}, "on_each_pair's_order": {"agree": 2, "disagree": 1}, "mean_difference": -0.107, "mean_absolute_difference_as_percent_of_the_mean_size": 13.9, "mean_absolute_difference_in_changes_between_members_as_percent_of_their_mean_size": 66.7}, "B2GP-PLYP-D3(BJ) against ωB97M-V": {"on_each_member's_sign": {"agree": 3, "disagree": 0}, "on_each_pair's_order": {"agree": 2, "disagree": 0, "too_close_to_tell": 1}, "mean_difference": -0.0133, "mean_absolute_difference_as_percent_of_the_mean_size": 9.4, "mean_absolute_difference_in_changes_between_members_as_percent_of_their_mean_size": 47.2}, "CCSD(T) against ωB97M-V": {"on_each_member's_sign": {"agree": 3, "disagree": 0}, "on_each_pair's_order": {"agree": 2, "disagree": 0, "too_close_to_tell": 1}, "mean_difference": 0.0833, "mean_absolute_difference_as_percent_of_the_mean_size": 9.6, "mean_absolute_difference_in_changes_between_members_as_percent_of_their_mean_size": 43.1}}}, {"quantity": "the peak of the total cross section for ionisation by electrons, in Å²", "methods_and_checks": ["The binary-encounter-Bethe (BEB) model, on PySCF's Hartree–Fock orbitals with its threshold moved to DFT's ionisation energy, or on G₀W₀'s levels from ωB97X-D3(BJ). Both have core potentials beyond Ne. On 1 measured peak cross section of a transition metal's compound, BEB on Hartree–Fock's levels is off by 0.30 Å² (2.0%), but that is too few to judge."], "members": [{"member": "Ir(OH)", "BEB on Hartree–Fock's levels": 8.36, "BEB on G₀W₀'s levels": 9.65}, {"member": "Ir(OH)2", "note": "The quartet of Ir(OH)2 lies too close to its doublet to be sure of its spin. In ωB97M-V, Ir(OH)2 is a mixture of spins (⟨S²⟩ is 0.94, against 0.75 for a pure doublet), and no energy is corrected for that.", "BEB on Hartree–Fock's levels": 8.9, "BEB on G₀W₀'s levels": 11.0}, {"member": "Ir(OH)3", "BEB on Hartree–Fock's levels": 10.6, "BEB on G₀W₀'s levels": 13.0}], "agreement": {"BEB on G₀W₀'s levels against BEB on Hartree–Fock's levels": {"on_each_member's_sign": {"agree": 3, "disagree": 0}, "on_each_pair's_order": {"agree": 3, "disagree": 0}, "mean_difference": 1.93, "mean_absolute_difference_as_percent_of_the_mean_size": 20.8, "mean_absolute_difference_in_changes_between_members_as_percent_of_their_mean_size": 49.6}}}, {"quantity": "the mean static electronic polarisability, in Å³", "methods_and_checks": ["ωB97M-V without its VV10 term, in PySCF, with all electrons in x2c-TZVPPall and diffuse functions. The polarisability is the electronic part alone, from the dipole in small static fields. The check that follows covers only the members that are marked as within it. On 16 measured polarisabilities (of hydrides, halides, three metallocenes and OsO4), ωB97M-V is off by a mean of 0.31 Å³ (3.6%), which passes the limit of 6% that was set beforehand, as do its trends."], "members": [{"member": "Ir(OH)", "ωB97M-V": 7.3}, {"member": "Ir(OH)2", "note": "The quartet of Ir(OH)2 lies too close to its doublet to be sure of its spin. In ωB97M-V, Ir(OH)2 is a mixture of spins (⟨S²⟩ is 0.94, against 0.75 for a pure doublet), and no energy is corrected for that.", "ωB97M-V": 7.26}, {"member": "Ir(OH)3", "ωB97M-V": 7.93}]}]}